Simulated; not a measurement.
{"formula": "MgNiGeO4", "space_group": "Imma", "property": "magnetic ground state among collinear orders", "method": {"name": "r²SCAN+U (U = 2.4 eV on Ni)", "program": "dft", "known_error": "On oxides and halides with a U in our tests, it told rightly whether a magnet has a net moment or is an antiferromagnet in 158 of 184, missed measured ordered moments by 0.3 μB on average, and gave an order to 10 of 11 that really have none. Its competing phases and elements may have used one too. Put on one zero, their energies agreed within 0.13 meV per atom in nine of ten, but about one magnetic run in fifty ended in another state."}, "notes": ["The moments are spins alone, and a site's is that within a sphere whose radius is about 0.4 of its atom's shortest bond.", "A label such as O1 counts that element's sites, in the structure's order.", "In our tests on oxides of divalent Mn or Ni, the gap in r²SCAN with a U was mostly too narrow, by up to 1.8 eV."], "caution": "Some of these results are doubtful; see the notes after them.", "values": {"magnetic_order": "antiferromagnetic", "kind_of_order_is_decided_in_this_method": true, "net_moment_μB_per_formula_unit": 0.0, "site_moments_μB": {"Ni": [1.69, -1.69], "O1": [0.07, -0.07], "O2": [0.03, -0.03]}, "list_of_orders": [{"order": "the ground state's order (spins opposed in none of the Ni–Ni pairs at 2.90 Å, all at 5.05 Å, all at 5.83 Å and none at 5.85 Å)", "energy_meV_per_magnetic_atom": -7.7}, {"order": "spins opposed in none of the Ni–Ni pairs at 2.90 Å, half at 5.05 Å, half at 5.83 Å and all at 5.85 Å", "energy_meV_per_magnetic_atom": -7.1}, {"order": "spins opposed in half of the Ni–Ni pairs at 2.90 Å, half at 5.05 Å, half at 5.83 Å and all at 5.85 Å", "energy_meV_per_magnetic_atom": -6.0}, {"order": "spins opposed in half of the Ni–Ni pairs at 2.90 Å, half at 5.05 Å, half at 5.83 Å and none at 5.85 Å", "energy_meV_per_magnetic_atom": -4.8}, {"order": "spins opposed in all of the Ni–Ni pairs at 2.90 Å, none at 5.05 Å, all at 5.83 Å and none at 5.85 Å", "energy_meV_per_magnetic_atom": -4.3}, {"order": "parallel spins", "energy_meV_per_magnetic_atom": 0}]}, "structure": {"cell": {"a": 5.808, "b": 5.851, "c": 8.236}, "sites": [["Mg", "4a", 0, 0, 0], ["Ni", "4c", 0.25, 0.25, 0.25], ["Ge", "4e", 0, 0.25, 0.6227], ["O", "8h", 0, 0.0024, 0.749], ["O", "8i", 0.2488, 0.25, 0]], "relaxed_in": "r²SCAN+U (U = 2.4 eV on Ni)", "starting_structure": "a calculated one from the Alexandria database"}, "ground_state": {"method": "r²SCAN+U", "program": "dft", "energy_above_hull_meV_per_atom": 0}, "notes_on_the_results": {"notes": ["By their coarse meshes of k-points, the list's energies can be several meV off.", "Spins are parallel out to 2.90 Å, and opposed in all of the Ni–Ni pairs at 5.05 Å and in none at 5.81 Å. The spins form alternating (001) layers, 4.1 Å apart.", "This is the lowest state found from ten collinear starts. The list's distances and energies, per Ni, are from rougher runs with fewer k-points, on the structure relaxed from parallel spins. With the full k-points, and relaxed only where that promised a gain, this state lies 7.7 meV per Ni below parallel spins. Relaxing this order promised next to no gain, so its structure is the one to which the parallel start relaxed. The list leaves out further states, from −2.7 up."]}}